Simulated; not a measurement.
{"formula": "BaMg30NiO32", "space_group": "P4/mmm", "property": "refractive index and optical absorption", "method": {"name": "r²SCAN+U by independent particles, moved to HSE06's gap, without excitons, local fields, phonons or spin–orbit coupling", "program": "dft", "known_error": "We have no test on magnets, and in our tests on 54 other crystals with direct gaps over 1.2 eV, it missed the refractive index measured below the gap by 3% on average."}, "notes": ["In a magnet one shift for all transitions is crude, and those within an ion's own shell, which colour many such crystals, are missing.", "The onsets share the error of HSE06's gap. In our tests on 44 magnetic insulators of 3d metals, HSE06 missed the measured gap, mostly an edge of absorption, by 0.7 eV on average, and was usually too wide.", "The remaining notes are on the crystal's structure and ground state.", "In our tests on oxides of divalent Mn or Ni, the gap in r²SCAN with a U was mostly too narrow, by up to 1.8 eV.", "r²SCAN+U can choose the wrong magnetic order, or give one to a crystal that really has none."], "structure": {"cell": {"a": 8.545, "c": 8.532}, "sites": [["Ba", "1a", 0, 0, 0], ["Mg", "1c", 0.5, 0.5, 0], ["Mg", "1d", 0.5, 0.5, 0.5], ["Mg", "2e", 0, 0.5, 0.5], ["Mg", "2f", 0, 0.5, 0], ["Mg", "4j", 0.2571, 0.2571, 0], ["Mg", "4k", 0.2499, 0.2499, 0.5], ["Mg", "8s", 0.2571, 0, 0.2573], ["Mg", "8t", 0.2507, 0.5, 0.251], ["Ni", "1b", 0, 0, 0.5], ["O", "2g", 0, 0, 0.2776], ["O", "2h", 0.5, 0.5, 0.2516], ["O", "4i", 0, 0.5, 0.2555], ["O", "4l", 0.2785, 0, 0], ["O", "4m", 0.2571, 0, 0.5], ["O", "4n", 0.2556, 0.5, 0], ["O", "4o", 0.2515, 0.5, 0.5], ["O", "8r", 0.2494, 0.2494, 0.2498]], "relaxed_in": "r²SCAN+U (U = 2.4 eV on Ni)", "starting_structure": "a calculated one from the Materials Project"}, "values": {"refractive_index_at_long_wavelengths": 1.71, "electronic_permittivity": 2.94, "refractive_index_at_589_nm": 1.73, "birefringence_at_long_wavelengths": 0.006, "birefringence_at_589_nm": 0.007, "abbe_number": 63, "onset_of_direct_absorption_at_1_per_μm_eV": 5.28, "onset_above_band_gap_eV": 0.56, "onset_of_direct_absorption_at_10_per_μm_eV": 6.61, "direct_absorption_at_589_nm_per_μm": 0, "efficiency_of_an_ideal_solar_cell_0.5_μm_thick_by_direct_absorption_percent": 0.0}, "ground_state": {"method": "r²SCAN+U", "program": "dft", "energy_above_hull_meV_per_atom": 83, "magnetic_order": "antiferromagnetic"}, "notes_on_the_results": {"notes": ["Every transition is moved up by 1.26 eV, which makes the least direct gap 4.81 eV, as in HSE06. The band gap in HSE06 is 4.72 eV, and without phonons nothing is absorbed between the two. The calculated cell, of 128 atoms, is nearly 64 copies of a smaller one, whose bands it folds together, so the least direct gap here may be an indirect gap of that smaller cell.", "The transition across r²SCAN+U's least direct gap is forbidden or nearly so: its Kane energy 2|p|²/m is under 0.01 eV. No transition at that point up to 3.0 eV higher has a mean Kane energy of 1 eV.", "Direct absorption that is under 1 per μm, but can still matter in a thick piece, begins at the least direct gap of 4.81 eV.", "Some polarisation reaches 1 per μm at 5.25 eV, and each has done so by 6.24 eV. But they don't all reach it at once until 6.45 eV. By axis, it is first reached at 6.24 eV across c and 5.25 eV along c.", "Up to 12 eV, the mean ε₂, smoothed by 0.1 eV, has a peak of 3.1 at 11.0 eV.", "The remaining notes are on the crystal's structure and ground state.", "The spins lie 8.5 Å or more apart and hardly couple, so they would be paramagnetic at all but the lowest temperatures."]}, "run_times": {"this_property": ["HSE06 single point with band energies (128 atoms, 4 k-points, bands at 1 k-point, spin-polarised): 2.1 min on 32 vCPUs (Intel Xeon).", "r²SCAN+U single point with independent-particle optics (128 atoms, 3×3×3 k-mesh, 843 bands, k·p interpolation between the k-points, spin-polarised): 7.1 min on 16 vCPUs (Intel Xeon).", "r²SCAN+U single point with independent-particle optics (128 atoms, 3×3×3 k-mesh, 1 k-point for the optics, 211 empty bands, spin-polarised): 3.1 min on 16 vCPUs (Intel Xeon).", "Together these used 3.9 vCPU-hours."]}}